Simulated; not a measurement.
{"formula": "CsSO3F", "space_group": "P2_1/c", "property": "lattice thermal conductivity", "of": {"temperature_K": 600}, "method": {"name": "the phonons' Boltzmann equation with three-phonon, four-phonon and isotope scattering, and wave-like tunnelling between branches, on forces from r²SCAN", "program": "The DFT code, phono3py 4.13 and FourPhonon 1.3, with our own scripts for the force constants", "known_error": "In our tests near 300 K, some in PBEsol, crystals that were too anharmonic for this method or had imaginary modes came out at 0.3 to 4 times the measured value."}, "notes": ["The crystal is taken as perfectly ordered, and any mixing of its elements on one kind of site, as in a solid solution, would usually lower the conductivity, and greatly if their masses differ widely.", "An element's sites are numbered in the order in which the structure lists them.", "Wavevectors q are in the reciprocal axes of the conventional cell.", "The remaining notes are on the crystal's structure and ground state.", "The gap in r²SCAN is typically 20 to 30% too narrow, by our tests."], "caution": "Some of these results are doubtful; see the notes after them.", "structure": {"cell": {"a": 7.935, "b": 7.89, "c": 8.14, "beta": 118.2}, "sites": [["Cs", "4e", 0.2358, 0.1096, 0.2419], ["S", "4e", 0.2383, 0.5915, 0.2326], ["O", "4e", 0.0967, 0.7127, 0.1144], ["O", "4e", 0.1855, 0.0094, 0.8492], ["O", "4e", 0.336, 0.4997, 0.149], ["F", "4e", 0.4064, 0.7123, 0.3817]], "relaxed_in": "r²SCAN", "starting_structure": "a calculated one from the Materials Project"}, "values": {"conductivity_W_per_m_K": null}, "ground_state": {"method": "r²SCAN", "program": "dft", "energy_above_hull_meV_per_atom": 0, "magnetic_order": "none"}, "notes_on_the_results": {"notes": ["The conductivity isn't settled, since at 600 K the calculated widths of its phonons are on average 68.0% of their frequencies, counting none as over 100%, and we trust this perturbation theory only up to 8%. Without four-phonon scattering, whose calculated rates are unsure once they are so high, the mean width would be 11.5%. The fitted force constants give no imaginary phonon.", "The solution itself came to 2.50 W/(m K), as a mean over directions. That and the figures below may be far off, and count as no values. In our tests, crystals that were too anharmonic mostly came out at 0.4 to 0.9 times their measured conductivities, but CuI at 4 times. The force constants were fitted to the forces in 70 randomly displaced supercells, with Born charges found by perturbation theory with r²SCAN.", "By direction, the solution came to 2.74 W/(m K) along a, 2.49 along b and 2.81 along c, and its principal values are 1.93, 2.49 and 3.08. The lowest lies 29° from the normal to b and c.", "The heat capacity is 1.94 MJ/(m³ K). In displacements as large as classical thermal motion's, the cubic forces are 21% of the harmonic ones. The strongest bonds set that figure, which says little of a loosely held atom. Over all the modes, most of which carry little heat, the phonons' widths are on average 68.0% of their frequencies, and would be 11.5% without four-phonon scattering. Four-phonon collisions make 82% of the scattering of those that carry the heat.", "Half of the heat is carried by phonons below 23 cm⁻¹, and nine tenths below 575, in a spectrum that reaches 1330 and whose widest gap runs from 730 to 1071. Half is carried by free paths of over 0.24 nm, in modes that hold 0.53% of the heat capacity. Half is carried by phonons that are faster than 1.4 km/s, and half by those that live longer than 0.18 ps. These medians follow whichever modes still carry the heat, so more scattering can raise them.", "By frequency, in steps of 100 cm⁻¹ from zero, the shares of the heat are 82, 1, 0, 2, 1, 4, 2 and 7%, with 1% above 800. By branch, counted from the lowest at each wavevector, the first 6 carry 32, 28, 12, 2, 2 and 1%, and the other 66 together 24%.", "These are the 8 modes with the largest shares of the heat on this mesh of 245 wavevectors, each with its number of equivalent wavevectors, its frequency, speed and lifetime, and their joint share: branch 1 at q = (1/7, 0, 0), ×2, 10 cm⁻¹, 1.4 km/s, 2.5 ps, 7.0%; branch 1 at q = (1/7, 0, −1/5), ×2, 13 cm⁻¹, 1.5 km/s, 1.3 ps, 5.0%; branch 3 at q = (1/7, 0, 0), ×2, 20 cm⁻¹, 3.0 km/s, 0.28 ps, 3.4%; branch 3 at q = (0, 1/7, 0), ×2, 18 cm⁻¹, 3.0 km/s, 0.32 ps, 3.4%; branch 1 at q = (0, 0, 1/5), ×2, 13 cm⁻¹, 1.4 km/s, 1.0 ps, 3.3%; branch 2 at q = (1/7, 0, 0), ×2, 11 cm⁻¹, 1.5 km/s, 0.95 ps, 3.2%; branch 2 at q = (1/7, 1/7, 0), ×4, 16 cm⁻¹, 1.7 km/s, 0.44 ps, 3.1%; branch 2 at q = (0, 0, 1/5), ×2, 13 cm⁻¹, 1.3 km/s, 0.79 ps, 2.2%. The modes nearest Γ also stand for the longer waves that the mesh misses, so their shares, and those of the lowest frequencies, depend on the mesh. The four-phonon rates are sampled at random, so the lifetime and share of a mode that is scattered mostly that way can be far off.", "It would be 8% higher without four-phonon scattering, the same with one isotope of each element, and the same by relaxation times. Tunnelling between modes gives 100% of it, or 2.5 W/(m K), which is left out of the shares of the heat above. In grains of 100 nm, whose walls scatter every phonon, it is 2.50 W/(m K), or 100% as much. That includes 2.5 W/(m K) of tunnelling, which was calculated again with the walls' scattering added to the modes' widths. Of the heat in those grains, tunnelling aside, half is carried below 23 cm⁻¹ and nine tenths below 575, and the lowest three branches carry 71%. With tunnelling, the conductivity within such a grain is 2.74 W/(m K) along a, 2.49 along b and 2.81 along c. Tunnelling isn't calculated again for the mean values without four-phonon scattering and with one isotope of each element, but is held at 2.5 W/(m K).", "By the fitted force constants, the lowest optical mode at Γ is 27 cm⁻¹, with 35% of its kinetic energy on O (17% on O1 and 11% on O2), 29% on F, 23% on Cs and 13% on S; and the lowest mode of the waves that double the cell, at q = (0, 0, 1/2), is 22 cm⁻¹, with 53% of its kinetic energy on Cs, 25% on O, 12% on S and 10% on F. Under 40 cm⁻¹ the fit can be off by tens of cm⁻¹, and can hide a weak instability. A mode can be low because its atoms are heavy, so these shares needn't show which atom is held most loosely.", "At 600 K its phonons are strongly damped. Heat then also shifts their frequencies, which is left out, and can change the value by a third or more. The widths and the four-phonon share may be too high, and the conductivity too low, since the crystal has stiff bonds, with phonons up to 1330 cm⁻¹, and where such bonds swing, as in a molecular ion, this method can overstate four-phonon scattering.", "A separate calculation of its harmonic spectrum, by frozen waves, found no imaginary mode at its own wavevectors.", "The remaining notes are on the crystal's structure and ground state.", "The crystal's relaxation moved far from the starting structure."]}, "run_times": {"this_property": ["Drawing of randomly displaced supercells: 3 s on 4 vCPUs (AMD EPYC).", "r²SCAN single point, 72 runs: from 9 s (96 atoms, 2 k-points) to 34 s (120 atoms, 6 k-points) on 16 vCPUs (AMD EPYC), summing to 20 min.", "r²SCAN single point, 2 runs (72 atoms, 2 k-points): 16 to 19 s each on 4 vCPUs (AMD EPYC).", "r²SCAN DFPT permittivity and Born charges with their ground state (24 atoms, 3×3×3 k-mesh, further k-points of its own for the field's response): 21 s on 16 vCPUs (AMD EPYC).", "phono3py and FourPhonon, phonon Boltzmann transport with three-phonon scattering and randomly sampled four-phonon processes, after a fit of force constants to given forces (24 atoms, 245 three-phonon q-points): 7.9 min on 16 vCPUs (Intel Xeon).", "Together these used 7.6 vCPU-hours."]}}